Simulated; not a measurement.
{"material": "Al₃Sc(111) on Na₂O(111) (antifluorite structure)", "family": "metal films on ceramics with which they would react", "design": {"metal": "Al3Sc(111)", "substrate": "Na2O(111)"}, "interface": "Al₃Sc(111) on Na₂O(111) (antifluorite structure)", "metal_structure": "L1₂", "model": "A clean film on a clean face, at 0 K. It is strained to a common cell with at least six of its atoms to a layer, and never to a smaller one or a multiple of that, even where the two lattices match, so it usually meets the face at many different sites. The work of adhesion is the work to part them, or twice the metal's surface energy if that is less. The contact angle follows from it by the Young–Dupré equation.", "method": "r²SCAN+rVV10 with PAW at 450 eV, in the DFT code. The learned potential PET-MAD searched for the face's reconstruction and the film's placing, and DFT relaxed the lowest that it found, with the ceramic's lower half held and the film's outer layers rigid. There is no dipole correction. Each material's crystal and surface energy, and an insulator's band edges, were calculated once beforehand, and aren't among this design's timed runs.", "check_against_measurements": {"summary": "This method failed its check. On 45 pairs that would react, changes in the work of adhesion were 1.3 J/m² from those of liquid drops, mostly read at second hand, where 0.45 was allowed and predicting none gives 0.94. Under half of the large changes had the right sign. The drops' works were divided by 0.78, for temperature. A real drop lies on the products of its reaction, while this film lies on the unreacted crystal. The angle was not scored, and the height and any barrier are unchecked.", "properties": {}}, "known_limit": "The work to part is the strained film's, while the metal's surface energy is the unstrained one. The contact angle, the cap on the work of adhesion and any interface energy therefore mix the two, and may be biased where the strain changes the film's area by over 5%, as it does in this cell. The size of that bias wasn't calculated.", "warnings": ["The film is perfectly ordered, and none of its elements is let gather at a face. Its contact angle is only formal."], "work_of_adhesion_J_per_m2": 0.68, "work_to_part_J_per_m2": 0.68, "work_to_part_before_sides_relax_J_per_m2": 1.26, "work_to_part_by_PET_MAD_J_per_m2": 0.56, "given_back_as_sides_relax_J_per_m2": {"film": 0.19, "ceramic": 0.39}, "contact_angle_degrees": 123, "metal_surface_energy_J_per_m2": 1.5, "ceramic_surface_energy_mean_of_both_faces_J_per_m2": 0.49, "first_layer_above_highest_ceramic_atom_angstrom": 2.55, "first_layer_to_nearest_ceramic_atom": {"Al–Na": {"least_angstrom": 3.16, "mean_angstrom": 3.32, "film_atoms": 9, "film_atoms_near_the_least": 7, "near_means_within_angstrom": 0.35}, "Al–O": {"least_angstrom": 3.92, "mean_angstrom": 4.15, "film_atoms": 9, "film_atoms_near_the_least": 6, "near_means_within_angstrom": 0.35}, "Sc–Na": {"least_angstrom": 3.3, "mean_angstrom": 3.51, "film_atoms": 3, "film_atoms_near_the_least": 2, "near_means_within_angstrom": 0.35}, "Sc–O": {"least_angstrom": 1.86, "mean_angstrom": 3.76, "film_atoms": 3, "film_atoms_near_the_least": 1, "near_means_within_angstrom": 0.35}}, "in_the_top_angstrom_of_a_cell_of_the_bare_face": "1 Na and 1 O", "area_angstrom2": 91.0, "film_principal_strains": [0.0256, 0.0256], "angle_as_laid_between_film_shortest_in_plane_bond_and_face_shortest_repeat_degrees": 10.9, "k_mesh": [3, 3, 1], "electron_barrier_with_HSE06_edges_eV": 1.84, "ceramic_HSE06_gap_on_its_mesh_eV": 3.55, "barrier_range_over_the_middle_atoms_eV": 1.09, "barrier_definition": "The bulk's HSE06 conduction edge, lined up on the electrostatic potential at the slab's middle atoms, less the slab's r²SCAN+rVV10 Fermi level. The range is the span of those atoms' line-ups. That span is between single sites of a thin, relaxed slab, and isn't the mean's error. In 173 test designs the innermost atoms alone moved the mean by at most about 0.25 eV.", "bulk_HSE06_and_r2SCAN_edges_seconds_on_16_CPUs": 11, "crystals": ["Na₂O is indexed in Fm-3m, with a = 5.478 Å, as DFT relaxed it. It started from the Crystallography Open Database's entry 1010876, which PET-MAD relaxed first.", "Al₃Sc is indexed in Pm-3m, with a = 4.079 Å, as DFT relaxed it. It started from the Materials Project's entry mp-2121, which PET-MAD relaxed first."], "structure_relaxed_by_PET_MAD": {"cell_angstrom": [[-9.684, 3.354, 0.0], [-7.747, -6.709, 0.0], [0.0, 0.0, 29.278]], "elements": ["Na", "Na", "Na", "Na", "Na", "Na", "Na", "O", "O", "O", "O", "O", "O", "O", "Na", "Na", "Na", "Na", "Na", "Na", "Na", "Na", "Na", "Na", "Na", "Na", "Na", "Na", "O", "O", "O", "O", "O", "O", "O", "Na", "Na", "Na", "Na", "Na", "Na", "Na", "Na", "Na", "Na", "Na", "Na", "Na", "Na", "O", "O", "O", "O", "O", "O", "O", "Na", "Na", "Na", "Na", "Na", "Na", "Na", "Al", "Al", "Al", "Al", "Al", "Al", "Al", "Al", "Al", "Sc", "Sc", "Sc", "Al", "Al", "Al", "Al", "Al", "Al", "Al", "Al", "Al", "Sc", "Sc", "Sc", "Al", "Al", "Al", "Al", "Al", "Al", "Al", "Al", "Al", "Sc", "Sc", "Sc", "Al", "Al", "Al", "Al", "Al", "Al", "Al", "Al", "Al", "Sc", "Sc", "Sc"], "positions_angstrom": [[-9.685, -1.12, 5.5], [-7.748, 2.235, 5.5], [-5.812, -1.12, 5.5], [-11.622, -4.474, 5.5], [-1.938, -1.12, 5.5], [-7.748, -4.474, 5.5], [-13.558, -1.12, 5.5], [-11.622, -2.238, 6.307], [-9.685, 1.116, 6.307], [-7.748, -2.238, 6.307], [-5.812, 1.116, 6.307], [-3.875, -2.238, 6.307], [-9.685, -5.592, 6.307], [-15.495, -2.238, 6.307], [-13.558, -3.356, 7.095], [-11.622, -0.002, 7.095], [-9.685, -3.356, 7.095], [-7.748, -0.002, 7.095], [-5.812, -3.356, 7.095], [-3.875, -0.002, 7.095], [-9.685, 3.353, 7.095], [-11.62, -2.237, 8.681], [-9.684, 1.118, 8.681], [-7.747, -2.237, 8.681], [-5.81, 1.118, 8.681], [-3.874, -2.237, 8.681], [-9.684, -5.591, 8.681], [-15.494, -2.237, 8.681], [-13.557, -3.354, 9.472], [-11.62, -0.0, 9.472], [-9.684, -3.354, 9.472], [-7.747, -0.0, 9.472], [-5.81, -3.354, 9.472], [-3.873, -0.0, 9.472], [0.0, 0.0, 9.472], [-9.687, -1.094, 10.274], [-7.742, 2.247, 10.289], [-5.787, -1.125, 10.277], [-11.64, -4.484, 10.291], [-1.938, -1.119, 10.028], [-7.763, -4.485, 10.264], [-13.543, -1.132, 10.292], [-13.563, -3.356, 11.923], [-11.622, -0.057, 12.057], [-9.706, -3.308, 11.802], [-7.7, -0.007, 11.824], [-5.833, -3.395, 11.811], [-3.914, 0.019, 12.073], [0.046, 0.033, 12.028], [-9.659, -1.091, 12.602], [-7.745, 2.223, 12.629], [-5.802, -1.162, 12.604], [-11.618, -4.455, 12.623], [-1.95, -1.032, 13.834], [-7.784, -4.463, 12.576], [-13.574, -1.122, 12.643], [-11.605, -2.248, 13.629], [-9.277, 0.926, 13.788], [-7.744, -2.265, 13.455], [-5.813, 1.112, 13.644], [-4.272, -2.496, 13.806], [-9.702, -5.126, 13.745], [-15.523, -2.224, 13.638], [-18.407, -1.516, 16.695], [-16.472, 4.081, 16.695], [-12.582, -0.395, 16.669], [-15.557, -0.951, 16.675], [-21.328, -2.086, 16.661], [-9.74, 0.155, 16.737], [-16.502, -3.724, 16.666], [-14.55, 1.897, 16.706], [-20.355, 0.756, 16.699], [-17.456, 1.301, 16.795], [-13.586, -3.177, 16.718], [-11.638, 2.364, 15.691], [-19.111, 1.882, 19.052], [-15.238, -2.624, 19.028], [-13.22, 2.962, 18.956], [-16.121, 2.434, 19.048], [-12.284, -2.028, 19.031], [-18.14, -3.209, 18.95], [-17.143, -0.428, 19.047], [-22.921, -1.524, 19.033], [-11.34, 0.782, 18.958], [-8.4, 1.293, 19.114], [-14.25, 0.16, 19.106], [-20.048, -0.92, 19.118], [-15.846, 0.735, 21.423], [-21.657, -0.384, 21.423], [-10.036, 1.853, 21.423], [-18.752, 0.176, 21.423], [-14.878, -4.297, 21.423], [-12.941, 1.294, 21.423], [-17.783, 2.971, 21.423], [-13.91, -1.502, 21.423], [-19.72, -2.62, 21.423], [-16.815, -2.061, 21.423], [-14.878, 3.53, 21.423], [-11.005, -0.943, 21.423], [-18.429, -1.502, 23.778], [-16.492, 4.089, 23.778], [-12.619, -0.384, 23.778], [-15.524, -0.943, 23.778], [-21.334, -2.061, 23.778], [-9.714, 0.176, 23.778], [-16.492, -3.738, 23.778], [-14.555, 1.853, 23.778], [-20.366, 0.734, 23.778], [-17.46, 1.294, 23.778], [-13.587, -3.179, 23.778], [-11.65, 2.412, 23.778]]}, "structure_relaxed_by_DFT": {"cell_angstrom": [[-9.684, 3.354, 0.0], [-7.747, -6.709, 0.0], [0.0, 0.0, 29.278]], "elements": ["Na", "Na", "Na", "Na", "Na", "Na", "Na", "O", "O", "O", "O", "O", "O", "O", "Na", "Na", "Na", "Na", "Na", "Na", "Na", "Na", "Na", "Na", "Na", "Na", "Na", "Na", "O", "O", "O", "O", "O", "O", "O", "Na", "Na", "Na", "Na", "Na", "Na", "Na", "Na", "Na", "Na", "Na", "Na", "Na", "Na", "O", "O", "O", "O", "O", "O", "O", "Na", "Na", "Na", "Na", "Na", "Na", "Na", "Al", "Al", "Al", "Al", "Al", "Al", "Al", "Al", "Al", "Sc", "Sc", "Sc", "Al", "Al", "Al", "Al", "Al", "Al", "Al", "Al", "Al", "Sc", "Sc", "Sc", "Al", "Al", "Al", "Al", "Al", "Al", "Al", "Al", "Al", "Sc", "Sc", "Sc", "Al", "Al", "Al", "Al", "Al", "Al", "Al", "Al", "Al", "Sc", "Sc", "Sc"], "positions_angstrom": [[-9.685, -1.12, 5.5], [-7.748, 2.235, 5.5], [-5.812, -1.12, 5.5], [-11.622, -4.474, 5.5], [-1.938, -1.12, 5.5], [-7.748, -4.474, 5.5], [-13.558, -1.12, 5.5], [-11.622, -2.238, 6.307], [-9.685, 1.116, 6.307], [-7.748, -2.238, 6.307], [-5.812, 1.116, 6.307], [-3.875, -2.238, 6.307], [-9.685, -5.592, 6.307], [-15.495, -2.238, 6.307], [-13.558, -3.356, 7.095], [-11.622, -0.002, 7.095], [-9.685, -3.356, 7.095], [-7.748, -0.002, 7.095], [-5.812, -3.356, 7.095], [-3.875, -0.002, 7.095], [-9.685, 3.353, 7.095], [-11.62, -2.237, 8.681], [-9.684, 1.118, 8.681], [-7.747, -2.237, 8.681], [-5.81, 1.118, 8.681], [-3.874, -2.237, 8.681], [-9.684, -5.591, 8.681], [-15.494, -2.237, 8.681], [-13.557, -3.354, 9.472], [-11.62, 0.0, 9.472], [-9.684, -3.354, 9.472], [-7.747, 0.0, 9.472], [-5.81, -3.354, 9.472], [-3.873, 0.0, 9.472], [0.0, 0.0, 9.472], [-9.658, -1.109, 10.248], [-7.725, 2.23, 10.262], [-5.816, -1.134, 10.252], [-11.629, -4.454, 10.264], [-1.938, -1.118, 10.036], [-7.761, -4.45, 10.245], [-13.575, -1.135, 10.261], [-13.561, -3.351, 11.905], [-11.622, -0.156, 11.923], [-9.706, -3.319, 11.824], [-7.716, 0.01, 11.84], [-5.818, -3.377, 11.83], [-3.989, 0.072, 11.943], [0.128, 0.086, 11.913], [-9.669, -1.084, 12.58], [-7.755, 2.234, 12.61], [-5.794, -1.141, 12.581], [-11.612, -4.46, 12.608], [-1.963, -1.038, 14.09], [-7.777, -4.46, 12.567], [-13.565, -1.106, 12.615], [-11.605, -2.249, 13.61], [-9.436, 1.003, 13.728], [-7.745, -2.242, 13.439], [-5.83, 1.12, 13.617], [-4.121, -2.385, 13.738], [-9.691, -5.268, 13.709], [-15.499, -2.2, 13.611], [-18.353, -1.48, 16.698], [-16.482, 4.072, 16.682], [-12.578, -0.475, 16.672], [-15.544, -0.956, 16.664], [-21.396, -2.059, 16.655], [-9.726, 0.071, 16.729], [-16.449, -3.686, 16.667], [-14.63, 1.91, 16.698], [-20.358, 0.74, 16.684], [-17.459, 1.287, 16.835], [-13.586, -3.189, 16.789], [-11.65, 2.373, 15.952], [-19.122, 1.874, 19.075], [-15.256, -2.621, 19.055], [-13.248, 2.962, 18.955], [-16.114, 2.435, 19.07], [-12.263, -2.024, 19.058], [-18.114, -3.196, 18.959], [-17.138, -0.453, 19.067], [-22.92, -1.56, 19.055], [-11.332, 0.74, 18.962], [-8.404, 1.286, 19.1], [-14.242, 0.156, 19.093], [-20.046, -0.935, 19.101], [-15.845, 0.729, 21.413], [-21.655, -0.389, 21.413], [-10.034, 1.847, 21.413], [-18.75, 0.17, 21.413], [-14.876, -4.303, 21.413], [-12.94, 1.288, 21.413], [-17.781, 2.965, 21.413], [-13.908, -1.507, 21.413], [-19.718, -2.625, 21.413], [-16.813, -2.066, 21.413], [-14.876, 3.524, 21.413], [-11.003, -0.948, 21.413], [-18.427, -1.507, 23.768], [-16.49, 4.084, 23.768], [-12.617, -0.389, 23.768], [-15.522, -0.948, 23.768], [-21.332, -2.066, 23.768], [-9.712, 0.17, 23.768], [-16.49, -3.744, 23.768], [-14.554, 1.847, 23.768], [-20.364, 0.729, 23.768], [-17.459, 1.288, 23.768], [-13.585, -3.184, 23.768], [-11.648, 2.406, 23.768]]}, "notes_on_the_results": {"warnings": ["The ceramic's top, from which the height is taken, is at its highest O, and 0.65 Å above the bare face's. Of the atoms in its outer 1 Å, 1 of 7 O has risen by 1.45 Å and 6 of 7 Na have risen by 0.17 to 0.29 Å. The rest have kept their heights within 0.1 Å.", "By PET-MAD's energies of known phases, these two would react, by 0.42 eV an atom. This is their contact before any new phase has grown."]}, "run_times": ["search of a film's placings with PET-MAD (111 atoms): 98 s on 16 vCPUs (AMD EPYC).", "r²SCAN+rVV10 relaxation of a slab, 5 runs (48 to 111 atoms): 60 to 363 s each on 16 vCPUs (AMD EPYC, Intel Xeon).", "r²SCAN+rVV10 levels of a slab (111 atoms): 77 s on 16 vCPUs (Intel Xeon)."]}